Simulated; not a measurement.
{"formula": "Nb3V3Sb2", "space_group": "R32", "property": "magnetic ground state among collinear orders", "method": {"name": "r²SCAN", "program": "dft", "known_error": "On metals of V to Ni other than oxides and halides in our tests, it told rightly whether a magnet has a net moment or is an antiferromagnet in 82 of 96, made strong magnets' net moments 14% too large on average, and gave moments to 13 of 22 that have no magnetic order. Its competing phases and elements may have used any of our builds. Put on one zero, their energies agreed within 0.13 meV per atom in nine of ten, but about one magnetic run in fifty ended in another state."}, "notes": ["The values leave out spin–orbit coupling."], "values": {"magnetic_order": "none", "kind_of_order_is_decided_in_this_method": true, "net_moment_μB_per_formula_unit": 0.0}, "structure": {"cell": {"a": 7.249, "c": 8.8}, "sites": [["Nb", "9d", 0.2465, 0, 0], ["V", "9e", 0.7426, 0, 0.5], ["Sb", "6c", 0, 0, 0.2608]], "relaxed_in": "r²SCAN", "starting_structure": "a calculated one from the Open Quantum Materials Database"}, "ground_state": {"method": "r²SCAN", "program": "dft", "energy_above_hull_meV_per_atom": 45}, "notes_on_the_results": {"notes": ["No lower state came from starting with parallel or opposed spins."]}}